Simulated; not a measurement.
{"formula": "RbCeTiS4", "space_group": "P2_1/m", "property": "effective masses", "method": {"name": "r²SCAN+rVV10 without spin–orbit coupling or phonons, as the bare bands' conductivity masses, averaged over each edge's carriers at 300 K", "program": "The DFT code and BoltzTraP2 26.3.1"}, "notes": ["A carrier's mass is the harmonic mean over directions.", "The distance to the next band is the least at one k-point, among the states within 0.1 eV of the edge.", "A density-of-states mass is that of one band with both spins which would hold as many carriers.", "The moments are held in their order, which a real crystal may have lost at 300 K. Another order, even of nearly the same energy, can halve or double a heavy mass.", "Values are capped at 50 mₑ. A heavier mass is only rough, and the interpolation's noise can make it far too light.", "Coordinates of k are in the reciprocal axes of the conventional cell.", "The remaining notes are on the crystal's structure and ground state.", "r²SCAN leaves the 4f electron of trivalent Ce at the Fermi level, which can make an insulator a metal. A partly filled 4f shell has several states in r²SCAN, and a calculation can end in one that is up to 0.1 eV per atom above the lowest.", "r²SCAN+rVV10 can choose the wrong magnetic order, or give one to a crystal that really has none."], "caution": "Some of these results are doubtful; see the notes after them.", "structure": {"cell": {"a": 6.791, "b": 6.662, "c": 8.978, "beta": 108.38}, "sites": [["Rb", "2e", 0.2269, 0.25, 0.4373], ["Ce", "2e", 0.2714, 0.25, 0.9482], ["Ti", "2e", 0.7187, 0.25, 0.8209], ["S", "2e", 0.9216, 0.25, 0.0705], ["S", "2e", 0.9208, 0.25, 0.6662], ["S", "4f", 0.4929, 0.507, 0.7877]], "relaxed_in": "r²SCAN+rVV10", "starting_structure": "a calculated one from the Alexandria database"}, "values": {"electron_mass_mₑ": 28, "electron_masses_by_direction_mₑ": {"along b": 20, "at 3° from a": 24, "at 3° from the normal to the ab plane": "over 50"}, "electron_density_of_states_mass_mₑ": 14, "effective_density_of_conduction_states_at_300_K_per_cm3": 1.4e+21, "conduction_bottom_at": "Γ", "distance_to_the_next_conduction_band_of_its_spin_eV": 0.0, "distance_to_the_conduction_bottom_of_the_other_spin_eV": 0.3, "hole_mass_mₑ": "over 50", "hole_masses_by_direction_mₑ": {"along b": 37, "along a": "over 50", "normal to the ab plane": "over 50"}, "hole_density_of_states_mass_mₑ": 20, "effective_density_of_valence_states_at_300_K_per_cm3": 2.2e+21, "valence_top_at": "near k = (0.5, 0.38, −0.5)", "distance_to_the_next_valence_band_of_its_spin_eV": 0.0, "distance_to_the_valence_top_of_the_other_spin_eV": 1.32}, "ground_state": {"method": "r²SCAN+rVV10", "program": "dft", "energy_above_hull_meV_per_atom": 28, "magnetic_order": "ferromagnetic", "kind_of_order_is_decided_in_this_method": false}, "notes_on_the_results": {"notes": ["Electrons, whose edge lies at Γ: 20.5 mₑ along b, 23.5 at 3° from a and 64 at 3° from the normal to the ab plane, with a harmonic mean of 28.0. Their density-of-states mass, that of one band with both spins which would hold as many carriers as all their valleys do, is 14.4 mₑ. At the edge's own wavevector, the next band of its spin lies 0.03 eV higher. Among the states within 0.1 eV of the edge, that vertical distance falls to zero. The other spin's edge lies about 0.30 eV higher.", "Holes, whose edge lies at a point near k = (0.5, 0.38, −0.5): 37.4 mₑ along b, 82 along a and 2300 normal to the ab plane, with a harmonic mean of 76. Their density-of-states mass, that of one band with both spins which would hold as many carriers as all their valleys do, is 19.6 mₑ. At the edge's own wavevector, the next band of its spin lies 0.01 eV lower. Among the states within 0.1 eV of the edge, that vertical distance falls to zero. The other spin's edge lies about 1.32 eV lower.", "HSE06 puts the conduction bottom near k = (0.33, 0, 0), so the electrons' masses may differ from these.", "HSE06 puts the valence top near k = (0.33, 0, 0), so the holes' masses may differ from these.", "The gap of these bands, 0.86 eV, is well under HSE06's, 3.12, so their edges may be other states than the real ones, or have other shapes.", "The conduction band may be cerium's 4f, which r²SCAN misplaces.", "The remaining notes are on the crystal's structure and ground state.", "The magnetic order is undecided, since the lowest states are too close to rank with confidence.", "Beside the open 4f shell of trivalent Ce, the gap in r²SCAN+rVV10 usually opens at the 4f levels, and one of this size was typically a third of HSE06's in our tests."], "on_the_method": {"known_error": "We have no test on magnets or on bands as narrow as its electrons' and holes', whose masses depend strongly on the functional, and whose real carriers often hop as small polarons."}}, "run_times": {"this_property": ["r²SCAN+rVV10 single point with band energies, 5 runs (14 atoms, 120 k-points, spin-polarised): from 1.9 min (bands at 1 k-point) to 3.8 min (bands at 320 k-points) on 16 vCPUs (Intel Xeon), summing to 13 min.", "BoltzTraP2, band interpolation and Boltzmann transport (14 atoms, 11 bands, 210 irreducible k-points): 4 s on 4 vCPUs (AMD EPYC).", "Together these used 3.5 vCPU-hours."]}}